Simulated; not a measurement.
{"series": "Ions by the loss of Cl from MCl2(NCO), in the gas", "what_changes": "the central atom, M", "about": "These values are gathered from the members' own records, and the series may have further members that aren't given here. A pair of members is compared in the methods that have both. The methods disagree on it if two put it in opposite orders, each by more than any stated margin, and it's otherwise too close to tell if one is within that margin. Signs are counted likewise. A percentage is null where the mean size is within the margin. Agreement between methods doesn't show that they're right.", "quantities": [{"quantity": "the threshold at 0 K of dissociative attachment, with the electron on what is lost, in eV", "methods_and_checks": ["A threshold is the least energy that an electron has to bring for the parts at rest, with no barrier or resonance calculated, and a negative one means that the step gives out energy. Single points in PySCF, in a triple-zeta basis with diffuse functions (quadruple zeta for CCSD(T)), on ωB97X-D3(BJ) structures, with a shared spin–orbit shift and, unless the value is vertical, zero-point energy. A member may never have been made. Each ion has the lowest form that any start reached. Other isomers weren't searched for, and may lie lower. Thresholds of attachment aren't checked against measurements."], "members": [{"member": "e⁻ + ScCl2(NCO) → ScCl(NCO) + Cl⁻", "note": "ωB97M-V is 0.39 eV from CCSD(T) for this value, so the main value is unsure.", "ωB97M-V": 1.61, "PBE0-D3(BJ)": 1.7, "r²SCAN-D4": 1.78, "B2GP-PLYP-D3(BJ)": 1.89, "CCSD(T)": 2.0}, {"member": "e⁻ + YCl2(NCO) → YCl(NCO) + Cl⁻", "ωB97M-V": 1.77, "PBE0-D3(BJ)": 1.71, "r²SCAN-D4": 1.74, "B2GP-PLYP-D3(BJ)": 1.73, "CCSD(T)": 1.78}, {"member": "e⁻ + LaCl2(NCO) → LaCl(NCO) + Cl⁻", "ωB97M-V": 1.82, "PBE0-D3(BJ)": 1.73, "r²SCAN-D4": 1.7, "B2GP-PLYP-D3(BJ)": 1.76, "CCSD(T)": 1.77}, {"member": "e⁻ + BCl2(NCO) → BCl(NCO) + Cl⁻", "ωB97M-V": 1.58, "PBE0-D3(BJ)": 1.48, "r²SCAN-D4": 1.36, "B2GP-PLYP-D3(BJ)": 1.5, "CCSD(T)": 1.54}, {"member": "e⁻ + AlCl2(NCO) → AlCl(NCO) + Cl⁻", "ωB97M-V": 1.52, "PBE0-D3(BJ)": 1.37, "r²SCAN-D4": 1.36, "B2GP-PLYP-D3(BJ)": 1.45, "CCSD(T)": 1.51}, {"member": "e⁻ + SiCl2(NCO) → SiCl(NCO) + Cl⁻", "ωB97M-V": -0.84, "PBE0-D3(BJ)": -0.48, "r²SCAN-D4": -0.39, "B2GP-PLYP-D3(BJ)": -0.63, "CCSD(T)": -0.7}, {"member": "e⁻ + PCl2(NCO) → PCl(NCO) + Cl⁻", "ωB97M-V": -0.26, "PBE0-D3(BJ)": -0.27, "r²SCAN-D4": -0.33, "B2GP-PLYP-D3(BJ)": -0.31, "CCSD(T)": -0.27}, {"member": "e⁻ + AsCl2(NCO) → AsCl(NCO) + Cl⁻", "ωB97M-V": -0.41, "PBE0-D3(BJ)": -0.35, "r²SCAN-D4": -0.38, "B2GP-PLYP-D3(BJ)": -0.37, "CCSD(T)": -0.36}, {"member": "e⁻ + SbCl2(NCO) → SbCl(NCO) + Cl⁻", "ωB97M-V": -0.21, "PBE0-D3(BJ)": -0.14, "r²SCAN-D4": -0.17, "B2GP-PLYP-D3(BJ)": -0.16, "CCSD(T)": -0.13}], "agreement": {"margin": 0.05, "all methods": {"on_each_member's_sign": {"agree": 9, "disagree": 0}, "on_each_pair's_order": {"agree": 28, "disagree": 2, "too_close_to_tell": 6}}, "PBE0-D3(BJ) against ωB97M-V": {"on_each_member's_sign": {"agree": 9, "disagree": 0}, "on_each_pair's_order": {"agree": 31, "disagree": 0, "too_close_to_tell": 5}, "mean_difference": 0.0189, "mean_absolute_difference_as_percent_of_the_mean_size": 9.9, "mean_absolute_difference_in_changes_between_members_as_percent_of_their_mean_size": 13.4}, "r²SCAN-D4 against ωB97M-V": {"on_each_member's_sign": {"agree": 9, "disagree": 0}, "on_each_pair's_order": {"agree": 28, "disagree": 1, "too_close_to_tell": 7}, "mean_difference": 0.01, "mean_absolute_difference_as_percent_of_the_mean_size": 12.9, "mean_absolute_difference_in_changes_between_members_as_percent_of_their_mean_size": 18.0}, "B2GP-PLYP-D3(BJ) against ωB97M-V": {"on_each_member's_sign": {"agree": 9, "disagree": 0}, "on_each_pair's_order": {"agree": 30, "disagree": 2, "too_close_to_tell": 4}, "mean_difference": 0.0311, "mean_absolute_difference_as_percent_of_the_mean_size": 8.8, "mean_absolute_difference_in_changes_between_members_as_percent_of_their_mean_size": 11.4}, "CCSD(T) against ωB97M-V": {"on_each_member's_sign": {"agree": 9, "disagree": 0}, "on_each_pair's_order": {"agree": 30, "disagree": 2, "too_close_to_tell": 4}, "mean_difference": 0.0622, "mean_absolute_difference_as_percent_of_the_mean_size": 7.8, "mean_absolute_difference_in_changes_between_members_as_percent_of_their_mean_size": 11.2}}}, {"quantity": "the threshold at 0 K of dissociative ionisation, in eV", "methods_and_checks": ["A threshold is the least energy that an electron has to bring for the parts at rest, with no barrier or resonance calculated, and a negative one means that the step gives out energy. Single points in PySCF, in a triple-zeta basis with diffuse functions (quadruple zeta for CCSD(T)), on ωB97X-D3(BJ) structures, with a shared spin–orbit shift and, unless the value is vertical, zero-point energy. A member may never have been made. Each ion has the lowest form that any start reached. Other isomers weren't searched for, and may lie lower. The check that follows covers only the members that are marked as within it. On 16 measured thresholds of dissociative ionisation (of halomethanes, three hydrides and three carbonyls), ωB97M-V is off by a mean of 0.25 eV (2.1%), which passes the limit of 3% that was set beforehand, as do its trends."], "members": [{"member": "e⁻ + ScCl2(NCO) → ScCl(NCO)⁺ + Cl + 2 e⁻", "ωB97M-V": 12.1, "PBE0-D3(BJ)": 12.04, "r²SCAN-D4": 12.03, "B2GP-PLYP-D3(BJ)": 12.15, "CCSD(T)": 12.2}, {"member": "e⁻ + YCl2(NCO) → YCl(NCO)⁺ + Cl + 2 e⁻", "ωB97M-V": 11.78, "PBE0-D3(BJ)": 11.68, "r²SCAN-D4": 11.7, "B2GP-PLYP-D3(BJ)": 11.74, "CCSD(T)": 11.82}, {"member": "e⁻ + LaCl2(NCO) → LaCl(NCO)⁺ + Cl + 2 e⁻", "ωB97M-V": 11.13, "PBE0-D3(BJ)": 11.05, "r²SCAN-D4": 11.06, "B2GP-PLYP-D3(BJ)": 11.09, "CCSD(T)": 11.1}, {"member": "e⁻ + BCl2(NCO) → BCl(NCO)⁺ + Cl + 2 e⁻", "ωB97M-V": 11.95, "PBE0-D3(BJ)": 12.03, "r²SCAN-D4": 12.02, "B2GP-PLYP-D3(BJ)": 11.9, "CCSD(T)": 12.01}, {"member": "e⁻ + AlCl2(NCO) → AlCl(NCO)⁺ + Cl + 2 e⁻", "ωB97M-V": 12.68, "PBE0-D3(BJ)": 12.7, "r²SCAN-D4": 12.77, "B2GP-PLYP-D3(BJ)": 12.65, "CCSD(T)": 12.74}, {"member": "e⁻ + SiCl2(NCO) → SiCl(NCO)⁺ + Cl + 2 e⁻", "ωB97M-V": 12.11, "PBE0-D3(BJ)": 12.24, "r²SCAN-D4": 12.25, "B2GP-PLYP-D3(BJ)": 12.13, "CCSD(T)": 12.19}, {"member": "e⁻ + PCl2(NCO) → PCl(NCO)⁺ + Cl + 2 e⁻", "ωB97M-V": 11.41, "PBE0-D3(BJ)": 11.55, "r²SCAN-D4": 11.54, "B2GP-PLYP-D3(BJ)": 11.38, "CCSD(T)": 11.42}, {"member": "e⁻ + AsCl2(NCO) → AsCl(NCO)⁺ + Cl + 2 e⁻", "ωB97M-V": 11.49, "PBE0-D3(BJ)": 11.55, "r²SCAN-D4": 11.55, "B2GP-PLYP-D3(BJ)": 11.44, "CCSD(T)": 11.48}, {"member": "e⁻ + SbCl2(NCO) → SbCl(NCO)⁺ + Cl + 2 e⁻", "ωB97M-V": 11.53, "PBE0-D3(BJ)": 11.52, "r²SCAN-D4": 11.55, "B2GP-PLYP-D3(BJ)": 11.45, "CCSD(T)": 11.5}], "agreement": {"margin": 0.05, "all methods": {"on_each_member's_sign": {"agree": 9, "disagree": 0}, "on_each_pair's_order": {"agree": 31, "disagree": 0, "too_close_to_tell": 5}}, "PBE0-D3(BJ) against ωB97M-V": {"on_each_member's_sign": {"agree": 9, "disagree": 0}, "on_each_pair's_order": {"agree": 31, "disagree": 0, "too_close_to_tell": 5}, "mean_difference": 0.02, "mean_absolute_difference_as_percent_of_the_mean_size": 0.6, "mean_absolute_difference_in_changes_between_members_as_percent_of_their_mean_size": 19.5}, "r²SCAN-D4 against ωB97M-V": {"on_each_member's_sign": {"agree": 9, "disagree": 0}, "on_each_pair's_order": {"agree": 31, "disagree": 0, "too_close_to_tell": 5}, "mean_difference": 0.0322, "mean_absolute_difference_as_percent_of_the_mean_size": 0.7, "mean_absolute_difference_in_changes_between_members_as_percent_of_their_mean_size": 18.6}, "B2GP-PLYP-D3(BJ) against ωB97M-V": {"on_each_member's_sign": {"agree": 9, "disagree": 0}, "on_each_pair's_order": {"agree": 34, "disagree": 0, "too_close_to_tell": 2}, "mean_difference": -0.0278, "mean_absolute_difference_as_percent_of_the_mean_size": 0.4, "mean_absolute_difference_in_changes_between_members_as_percent_of_their_mean_size": 7.8}, "CCSD(T) against ωB97M-V": {"on_each_member's_sign": {"agree": 9, "disagree": 0}, "on_each_pair's_order": {"agree": 34, "disagree": 0, "too_close_to_tell": 2}, "mean_difference": 0.0311, "mean_absolute_difference_as_percent_of_the_mean_size": 0.4, "mean_absolute_difference_in_changes_between_members_as_percent_of_their_mean_size": 10.5}}}, {"quantity": "the threshold at 0 K of dissociative attachment, with the electron on what remains, in eV", "methods_and_checks": ["A threshold is the least energy that an electron has to bring for the parts at rest, with no barrier or resonance calculated, and a negative one means that the step gives out energy. Single points in PySCF, in a triple-zeta basis with diffuse functions (quadruple zeta for CCSD(T)), on ωB97X-D3(BJ) structures, with a shared spin–orbit shift and, unless the value is vertical, zero-point energy. A member may never have been made. Each ion has the lowest form that any start reached. Other isomers weren't searched for, and may lie lower. Thresholds of attachment aren't checked against measurements."], "members": [{"member": "e⁻ + ScCl2(NCO) → ScCl(NCO)⁻ + Cl", "note": "In the reference determinant of CCSD(T), ScCl(NCO)⁻ is a mixture of spins (⟨S²⟩ is 0.31, against 0.00 for a pure singlet), which makes CCSD(T) less sure.", "ωB97M-V": 3.52, "PBE0-D3(BJ)": 3.7, "r²SCAN-D4": 3.84, "B2GP-PLYP-D3(BJ)": 3.65, "CCSD(T)": 3.63}, {"member": "e⁻ + YCl2(NCO) → YCl(NCO)⁻ + Cl", "ωB97M-V": 3.75, "PBE0-D3(BJ)": 3.82, "r²SCAN-D4": 4.07, "B2GP-PLYP-D3(BJ)": 3.68, "CCSD(T)": 3.58}, {"member": "e⁻ + LaCl2(NCO) → LaCl(NCO)⁻ + Cl", "ωB97M-V": 4.04, "PBE0-D3(BJ)": 4.04, "r²SCAN-D4": 4.0, "B2GP-PLYP-D3(BJ)": 3.91, "CCSD(T)": 3.73}, {"member": "e⁻ + BCl2(NCO) → BCl(NCO)⁻ + Cl", "ωB97M-V": 3.82, "PBE0-D3(BJ)": 3.9, "r²SCAN-D4": 3.9, "B2GP-PLYP-D3(BJ)": 3.82, "CCSD(T)": 3.68}, {"member": "e⁻ + AlCl2(NCO) → AlCl(NCO)⁻ + Cl", "ωB97M-V": 2.66, "PBE0-D3(BJ)": 2.65, "r²SCAN-D4": 2.82, "B2GP-PLYP-D3(BJ)": 2.69, "CCSD(T)": 2.62}, {"member": "e⁻ + SiCl2(NCO) → SiCl(NCO)⁻ + Cl", "ωB97M-V": 1.65, "PBE0-D3(BJ)": 1.71, "r²SCAN-D4": 1.81, "B2GP-PLYP-D3(BJ)": 1.68, "CCSD(T)": 1.6}, {"member": "e⁻ + PCl2(NCO) → PCl(NCO)⁻ + Cl", "ωB97M-V": 1.65, "PBE0-D3(BJ)": 1.67, "r²SCAN-D4": 1.73, "B2GP-PLYP-D3(BJ)": 1.57, "CCSD(T)": 1.53}, {"member": "e⁻ + AsCl2(NCO) → AsCl(NCO)⁻ + Cl", "ωB97M-V": 1.35, "PBE0-D3(BJ)": 1.43, "r²SCAN-D4": 1.5, "B2GP-PLYP-D3(BJ)": 1.33, "CCSD(T)": 1.28}, {"member": "e⁻ + SbCl2(NCO) → SbCl(NCO)⁻ + Cl", "ωB97M-V": 1.4, "PBE0-D3(BJ)": 1.49, "r²SCAN-D4": 1.59, "B2GP-PLYP-D3(BJ)": 1.42, "CCSD(T)": 1.38}], "agreement": {"margin": 0.05, "all methods": {"on_each_member's_sign": {"agree": 9, "disagree": 0}, "on_each_pair's_order": {"agree": 29, "disagree": 2, "too_close_to_tell": 5}}, "PBE0-D3(BJ) against ωB97M-V": {"on_each_member's_sign": {"agree": 9, "disagree": 0}, "on_each_pair's_order": {"agree": 34, "disagree": 0, "too_close_to_tell": 2}, "mean_difference": 0.0633, "mean_absolute_difference_as_percent_of_the_mean_size": 2.5, "mean_absolute_difference_in_changes_between_members_as_percent_of_their_mean_size": 4.9}, "r²SCAN-D4 against ωB97M-V": {"on_each_member's_sign": {"agree": 9, "disagree": 0}, "on_each_pair's_order": {"agree": 32, "disagree": 2, "too_close_to_tell": 2}, "mean_difference": 0.158, "mean_absolute_difference_as_percent_of_the_mean_size": 6.3, "mean_absolute_difference_in_changes_between_members_as_percent_of_their_mean_size": 9.9}, "B2GP-PLYP-D3(BJ) against ωB97M-V": {"on_each_member's_sign": {"agree": 9, "disagree": 0}, "on_each_pair's_order": {"agree": 33, "disagree": 0, "too_close_to_tell": 3}, "mean_difference": -0.01, "mean_absolute_difference_as_percent_of_the_mean_size": 2.1, "mean_absolute_difference_in_changes_between_members_as_percent_of_their_mean_size": 6.7}, "CCSD(T) against ωB97M-V": {"on_each_member's_sign": {"agree": 9, "disagree": 0}, "on_each_pair's_order": {"agree": 31, "disagree": 0, "too_close_to_tell": 5}, "mean_difference": -0.09, "mean_absolute_difference_as_percent_of_the_mean_size": 4.3, "mean_absolute_difference_in_changes_between_members_as_percent_of_their_mean_size": 10.0}}}]}